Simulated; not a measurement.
{"material": "amorphous B₆₀H₃₃C₇ at 1.481 g/cm³", "nominal_atomic_percent": {"B": 60.0, "C": 7.0, "H": 33.0}, "how_its_cells_were_made": "Learned potentials (NEPs) cooled 6 melts of about 130 atoms (starting temperature 2200 to 2400 K) at 4.7 to 21 K/ps, at the stated density. Of several coolings of each, the amorphous one of lowest energy was annealed by the learned potential PET-MAD. The amorphous ones were 6 from NEP89. VASP, in r²SCAN+rVV10 without spin, then relaxed each glass's atoms at 0 K. Springs hindered gas molecules from forming while it was hot. The density is an input. So fast a quench leaves far more dangling bonds than a real film has, and the composition may really crystallise or unmix.", "caution": "Some of these results are doubtful; see the notes after them.", "remarks": ["Some of these results are doubtful; see the notes after them."], "cells": 3, "density": {"method": "It's an input.", "g_per_cm3": 1.48}, "pressure": {"method": "The static pressure at that density, in r²SCAN+rVV10 by our DFT code.", "known_error": "It was within 1.5 GPa of VASP's in 19 films. It depends on the quench, and isn't a prediction of a deposited film's stress.", "gpa": -0.2}, "thermal_conductivity": {"method": "Calculated by the harmonic theory of Allen and Feldman, in r²SCAN+rVV10 without spin, by our plane-wave PAW DFT code. That relaxed each cell's atoms again at its volume, to 0.003 eV/Å, and found its force constants by perturbation theory, at 500 eV and the k-point (¼, ¼, ¼). They were interpolated to 4×4×4 wavevectors, with the long-ranged forces of the Born charges. Those forces are left out in cells 2 and 3, and the levels there are smeared by 0.05 eV. A mode's diffusivity sums its couplings to the others by the heat flux, and we gave that sum's delta function a Gaussian's standard deviation of 1.9 to 2 meV, which is four spacings of the lower half of the modes. The modes have Bose–Einstein statistics, and the structure is frozen at every temperature. Anharmonicity, the long free paths of sound waves, any electrons' heat and a film's interfaces are left out.", "known_error": "It failed its check, and can read far too low. For 17 films of silicon nitride, silicon and carbon at room temperature, it gave a median 0.7 of the measured value, and 0.4 to 1.0 for eight in ten. It told them apart no better than one constant does. Hydrogenated silicon came out at a third of the measured value, and a bulk diamond-like carbon at under a tenth. Three carbon films read 0.8 to 1.5 at room temperature, and 0.4 to 0.9 at 100 K.", "numerical_tests": "In tests on ten networks' cells, more k-points moved the value at 300 K by 1% or less, and the Born charges' forces by up to 3%. Twice the atoms raised silicon's by 11%. VASP's force constants, with our own sum, agreed within about 1% in one cell.", "cautions": ["Some of these results are doubtful; see the notes after them."], "at_300_k_w_per_m_k": 0.589, "its_standard_error_over_the_cells": 0.03, "by_cell_at_300_k_w_per_m_k": {"1": 0.638, "2": 0.579, "3": 0.549}, "thermal_diffusivity_at_300_k_mm2_per_s": 0.294, "by_temperature_w_per_m_k": {"100 K": 0.242, "150 K": 0.353, "200 K": 0.448, "250 K": 0.526, "300 K": 0.589, "400 K": 0.677, "500 K": 0.732, "600 K": 0.767}, "notes_on_the_results": {"cautions": ["In every cell, halving or doubling the Gaussian changes the value at 100 K by 15 to 17%.", "Cell 2: Its response to a field was very uneven, or off by over 10% by the program's estimate, so it was run again without the field."]}}, "minimum_thermal_conductivity": {"method": "Cahill and Pohl's formula, for comparison, with the speeds of sound from Voigt's averages of VASP's r²SCAN+rVV10 elastic constants. For those a learned potential proposed how the ions follow a strain.", "known_error": "For 17 films, the value at 300 K was a median 0.75 of the measured one, and 0.55 to 1.5 for eight in ten. It told them apart no better than one constant does.", "longitudinal_and_transverse_speeds_km_per_s": [8.13, 5.04], "at_300_k_w_per_m_k": 1.7, "at_high_temperature_w_per_m_k": 2.4}, "thermodynamics": {"method": "Our harmonic sums over the same r²SCAN+rVV10 modes of our DFT code, at constant volume.", "known_error": "They weren't checked against measurements. They leave out anharmonicity, expansion, the glass transition and the configurational entropy.", "heat_capacity_j_per_g_k": {"100 K": 0.293, "150 K": 0.536, "200 K": 0.815, "250 K": 1.1, "300 K": 1.35, "400 K": 1.77, "500 K": 2.07, "600 K": 2.28}, "vibrational_entropy_at_300_k_j_per_k_and_mole_of_atoms": 7.36, "zero_point_energy_mev_per_atom": 173.0}, "vibrations": {"method": "Our sums over the same harmonic r²SCAN+rVV10 modes and Allen–Feldman diffusivities of our DFT code, with the cells pooled. A participation ratio is 1 where all atoms share a mode's energy equally.", "known_error": "They weren't checked against measurements. In four cells of various glasses, VASP's wavenumbers agreed within about 5 cm⁻¹ (root mean square). So small a cell describes the lowest band poorly, and overstates a localised mode's participation ratio.", "columns": ["per cent of the modes", "their mean diffusivity in mm²/s", "per cent of the conductivity at 300 K", "their mean participation ratio at Γ", "per cent of the infrared intensity at Γ, by the Born charges of cell 1"], "by_wavenumber_per_cm": {"0 to 200": [6.7, 0.669, 35.8, 0.19, 1.8], "200 to 400": [11.2, 0.387, 30.4, 0.31, 7.7], "400 to 600": [16.0, 0.211, 17.4, 0.31, 14.2], "600 to 800": [20.1, 0.155, 11.0, 0.33, 23.5], "800 to 1000": [21.5, 0.106, 4.9, 0.24, 22.4], "1000 to 1200": [7.6, 0.044, 0.5, 0.1, 13.5], "1200 to 1400": [3.3, 0.004, 0.0, 0.04, 5.1], "1400 to 1600": [2.2, 0.004, 0.0, 0.03, 1.3], "1600 to 1800": [0.1, 0.0, 0.0, 0.01, 0.0], "1800 to 2000": [0.3, 0.0, 0.0, 0.01, 0.3], "2000 to 2200": [0.1, 0.0, 0.0, 0.01, 0.0], "2200 to 2400": [0.3, 0.0, 0.0, 0.01, 0.5], "2400 to 2600": [0.3, 0.0, 0.0, 0.01, 0.0], "2600 to 2800": [5.8, 0.002, 0.0, 0.01, 8.4], "2800 to 3000": [0.3, 0.0, 0.0, 0.01, 0.0], "3000 to 3200": [4.2, 0.001, 0.0, 0.02, 1.4]}}, "notes_on_the_results": {"caution": ["Some or all of this glass's cells have partly unmixed, into domains about as wide as a cell. So the values can depend on the cell's size, and needn't be a uniform glass's."], "remarks": ["At this density 3 of the 6 melts ended with a large hole, or with no network that runs through the cell in all three directions, and are left out.", "The cells together hold free molecules, which a real film might lose: 6 CH4."]}, "run_times": ["r²SCAN+rVV10 relaxation, perturbation theory with a field and Allen–Feldman sums in our DFT code, 2 runs (129 to 131 atoms): 609 to 660 s each on 16 vCPUs (AMD EPYC).", "r²SCAN+rVV10 relaxation, perturbation theory and Allen–Feldman sums in our DFT code, 2 runs (129 to 131 atoms): 481 to 594 s each on 16 vCPUs (AMD EPYC)."]}